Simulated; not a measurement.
{"step": "CH3CH(CH3)OH* → CH3CH(CH3)O* + H*", "covered_by": "acac*, 3 in the cell, or 1.9 a nm²", "abbreviations": {"acac": "acetylacetonate, C5H7O2"}, "face": "Rh(111)", "about": "Part of a network of reactions for the thermal atomic layer deposition of Rh on itself. The slab was cut from the crystal at rev-vdW-DF2's lattice (a = 3.811 Å), and is 6.6 Å thick, with its lowest 50% of atoms held. In rev-vdW-DF2's tests of this slab with Cl, CO and an adatom, a finer k-mesh than the energies' moved an energy of adsorption by up to 0.01 eV (0.6%), a wider cell (where the site was the same) by 0.04 eV (2.1%), and more held layers by 0.06 eV (3.0%), where the percentages are of those energies' mean size. The clean slab has no moment in rev-vdW-DF2, but r²SCAN+rVV10 has a magnetic state that is 3 meV an atom lower, which isn't used.", "method": "Plane-wave PAW DFT in our DFT code. rev-vdW-DF2 made the structures and vibrations, from starts that learned potentials proposed, and r²SCAN+rVV10, optB88-vdW and RPBE are single points on those structures. optB88-vdW is close kin to rev-vdW-DF2, so their agreement shows little. RPBE has no dispersion, so it binds large fragments too weakly, to the slab and to each other. A star marks what is adsorbed. Energies are electronic, with no zero-point energy unless they say so. PET-MAD ran with D3 dispersion. The slab is Rh100, with its lowest 50 atoms held, in a cell of 1.57 nm² by 25 Å, with a dipole correction. Its k-mesh is 2×2 shifted for structures and 3×3 for energies, which are extrapolated from a Gaussian smearing of 0.2 eV. Each energy had a search for lower electronic states. rev-vdW-DF2's also tested for a magnet, and the other methods have spin only where it found one. In a bond or a structure the slab's atoms are marked (s) and the layer's (l), and z is from the slab's highest atom under the layer alone. Atoms count as bonded within 1.22 times the sum of their covalent radii plus 0.1 Å, and hollows of different stacking aren't told apart. Wavenumbers are with the slab held still, so by the reduced mass the stretch of a bond to one of its atoms is too low, by up to about half where that atom is much the lighter. The layer is held still too, so the stretch of a heavy atom's bond to one of its light atoms can be several times too low. The layer's copies are spectators, and whatever the equation names is added to them. Every structure has that same count, which stay whole on the slab but are arranged anew, and its energy is taken against the layer alone, as its own search arranged it, which needn't be the lowest way. What is added can squeeze the spectators into the rest of a small cell, which can cost more than on a wide face at this coverage. Only a metal atom that is added, bare or in a complex, may bond to spectators, and not if one of its ligands is their like. Any other bond to one counts as another species, and so as another step. Whether such a layer would form, or last at a process's temperature, isn't tested here. Each reactant and product is at its lowest found, in a cell of its own with the whole layer.", "the_layer_alone_in_rev-vdW-DF2": {"copies_by_their_bonds": {"C to 1 Rh (×3); O to 1 Rh; O to 2 Rh": 3}}, "search": "The learned potential PET-MAD began 18 scans and 40 guesses with the bonds half made, tried tops in 64 further arrangements of the spectators, and refined the lowest. DFT tried 3 of its lowest paths, and a lower one may exist. Moves between sites, of the spectators too, are taken to be faster than the step.", "known_errors": ["Against 15 barriers of small molecules on Ru, Rh, Ir and NiAl, derived from measurements (three are those of functionals that match molecular beams, one of them RPBE), the mean absolute error was 0.41 eV (46% of the mean size) in rev-vdW-DF2, 0.50 (55%) in r²SCAN+rVV10, 0.35 (39%) in optB88-vdW and 0.16 (18%) in RPBE. On average rev-vdW-DF2 put the 7 from the gas 0.56 eV (77%) too low, the 5 splittings on the surface 0.29 eV (31%) too low and the 3 recombinations 0.28 eV (22%) too high. In rev-vdW-DF2, 29 differences between them of over 0.2 eV (0.87 on average) were 58% off, and 86% had the right sign. So rev-vdW-DF2 missed our pass mark (0.2 eV and 25%, with differences under 50% off and 85% right in sign). RPBE met it. Trends between faces are barely tested. No measured case had a halogen, a precursor or a large ligand, or was on Mo or a silicide.", "That check is of clean faces. Among spectators only two values were checked, water's binding among O on Ru and CO's barrier to burning among O on Rh (with 0.44 of a layer, against the measured 0.5), and the mean absolute error was 0.18 eV (20% of the mean size) in rev-vdW-DF2, 0.33 (37%) in r²SCAN+rVV10, 0.18 (21%) in optB88-vdW and 0.27 (30%) in RPBE. These are too few for a pass.", "A lower arrangement may exist. A fragment that is no step's reactant has seldom had such a start.", "Of 161 random states and tops on covered faces, a search twice as long from another seed found one lower by over 0.1 eV for 29 (18%), by 1.12 eV at most, and only a higher one for 25. It found one for 1 of the 2 that had none.", "In 14 random cases with no spin in the narrower cells, VASP's r²SCAN+rVV10 gave the saddles' heights over their two ends within 0.008 eV of this program's on average (1.0% of their mean size), and 0.04 eV at worst."], "outcome": "The top is a saddle that was converged on DFT's forces, with a negative curvature along its mode. DFT relaxations from its two sides gave the structures before and after it. Those could stop at 0.05 eV/Å, so either may be a shelf and no true minimum.", "top_above_the_reactants_eV": {"covered": {"rev-vdW-DF2": 1.12, "r²SCAN+rVV10": 1.18, "optB88-vdW": 1.15, "RPBE": 1.22, "range": "0.10 eV, 9% of their mean size (0.06 eV without RPBE)"}, "clean": {"rev-vdW-DF2": 0.79, "r²SCAN+rVV10": 0.83, "optB88-vdW": 0.84, "RPBE": 0.97}}, "top_above_the_free_molecule_eV": {"covered": {"rev-vdW-DF2": 0.02, "r²SCAN+rVV10": -0.15, "optB88-vdW": -0.08, "RPBE": 1.5, "range": "1.65 eV, 377% of their mean size (0.17 eV without RPBE)", "signs": "differ, but only by RPBE's"}, "clean": {"rev-vdW-DF2": -0.03, "r²SCAN+rVV10": -0.2, "optB88-vdW": -0.06, "RPBE": 1.02}}, "rise_of_the_top_from_the_clean_face_eV": {"rev-vdW-DF2": 0.05, "r²SCAN+rVV10": 0.05, "optB88-vdW": -0.02, "RPBE": 0.48, "range": "0.50 eV, 333% of their mean size (0.07 eV without RPBE)", "signs": "too near zero to tell"}, "rates": {"about": "By transition-state theory, at kT/h over the highest in free energy of the top and the two sides, with no tunnelling, diffusion or count of equivalent paths. Where two fragments meet, a constant is per site, and is to be multiplied by both coverages. The adsorbate's atoms vibrate harmonically on a rigid slab, with imaginary modes and those under 50 cm⁻¹ raised to that, which understates the entropy of what is loosely bound. They leave out the layer's own vibrations and the entropy of its arrangements. The products apart have no energy here, so no rise to them is counted.", "°C": [200, 300, 400], "forward": {"rev-vdW-DF2_zero_point_change_to_the_top_eV": -0.25, "rev-vdW-DF2_prefactor_over_the_top_at_300_°C_per_s": "4.2e+12", "log10_rate_constant_per_s": {"rev-vdW-DF2": [3.3, 5.0, 6.2], "r²SCAN+rVV10": [2.6, 4.4, 5.7], "optB88-vdW": [3.0, 4.7, 6.0], "RPBE": [2.2, 4.1, 5.4], "range": [1.1, 0.9, 0.8], "range_without_RPBE": [0.7, 0.6, 0.5]}}, "from_the_gas": {"about": "Of an ideal gas that is trapped at every collision, and then either leaves or takes this step, on 15 sites a nm². It assumes a free way to where the path begins, which may be a ready hole in the layer, so the real chance may be orders of magnitude lower.", "collisions_per_site_and_s_at_10_Pa": [10000.0, 9500.0, 8700.0], "log10_chance_per_collision_if_the_way_in_is_free": {"rev-vdW-DF2": [-3.0, -3.2, -3.3], "r²SCAN+rVV10": [-1.2, -1.7, -2.0], "optB88-vdW": [-2.0, -2.4, -2.6], "RPBE": [-18.8, -16.2, -14.4], "range": [17.6, 14.5, 12.4], "range_without_RPBE": [1.8, 1.5, 1.3]}}}, "in_rev-vdW-DF2": {"apart": {"CH3CH(CH3)OH*": "O to 1 Rh", "H*": "H to 3 Rh"}, "along_the_path": {"before": {"eV_against_the_top_on_the_structures_mesh": -0.74, "parting_O11–H12_Å": 0.98, "bonded": "O to 1 Rh"}, "top": {"eV_against_the_top_on_the_structures_mesh": 0.0, "parting_O11–H12_Å": 1.53, "bonded": "O to 1 Rh; H to 1 Rh"}, "after": {"eV_against_the_top_on_the_structures_mesh": -0.58, "parting_O11–H12_Å": 3.4, "bonded": "O to 1 Rh; H to 3 Rh"}}, "at_the_top": {"bonds_to_the_slab_Å": {"O11–Rh(s)": [2.1], "H12–Rh(s)": [1.71]}, "own_bonds_Å": {"C1–C5": 1.52, "C5–C7": 1.53, "C5–O11": 1.42}, "bader_charge_e": -0.26, "bader_charges_e": {"C1": 0.01, "C5": 0.5, "C7": 0.02, "O11": -0.93}, "work_function_eV": {"the_layer_alone": 4.37, "with_it": 4.31}, "wavenumbers_cm-1": "544i 66 96 116 151 209 227 247 280 389 444 527 588 805 866 893 907 972 1081 1104 1133 1255 1281 1328 1346 1379 1407 1428 1440 2531 2786 2944 2964 3007 3021 3042", "to_the_nearest_spectators_Å": ["H10–H(l) 2.19", "H6–H(l) 2.28", "O11–H(l) 2.79"], "structure_Å": "C1 0.00 0.00 2.93; H2 0.59 0.61 3.64; H3 0.60 -0.09 2.00; H4 -0.13 -1.02 3.33; C5 -1.34 0.65 2.66; H6 -1.94 -0.05 2.00; C7 -2.13 0.89 3.94; H8 -2.24 -0.04 4.51; H9 -1.60 1.62 4.57; H10 -3.13 1.28 3.72; O11 -1.21 1.89 1.98; H12 -2.50 2.10 1.18; Rh(s) -0.84 1.87 -0.09; Rh(s) -3.55 1.87 -0.14; H(l) -4.63 2.39 2.58; H(l) -2.97 -1.87 2.93; H(l) -2.49 4.29 2.60"}}, "notes": ["Some of the clean face's values are from a cell of another width.", "In RPBE the reactant lies above the free molecule at this structure, so barriers and rates from that state mean little there."], "doubts": ["The barrier to getting through the layer from the gas has no estimate here, and may be what limits this step."], "run_times": ["a search for a fragment's layers with the learned potential PET-MAD (226 atoms): 5,466 s on 16 vCPUs (AMD EPYC).", "anneals by molecular dynamics, and relaxations with a learned potential, and not DFT (142 atoms): 129 s on one shared H100.", "relaxations with a learned potential, and not DFT (142 atoms): 2 s on one shared H100.", "rev-vdW-DF2 relaxation of a slab in our DFT code, 4 runs (142 atoms): 173 to 250 s each on 16 vCPUs (AMD EPYC).", "a run of our DFT code that needed more memory (142 atoms): 953 s on 16 vCPUs (AMD EPYC).", "rev-vdW-DF2 single point on a slab in our DFT code, with a search for lower electronic states (142 atoms): 484 s on 32 vCPUs (AMD EPYC).", "a search for a fragment's poses with the learned potential PET-MAD (112 atoms): 1,099 s on 16 vCPUs (AMD EPYC).", "a search for a step's saddles with the learned potential PET-MAD, 2 runs (112 to 154 atoms): 800 to 2,868 s each on 16 vCPUs (AMD EPYC).", "a search for a fragment's poses among spectators with the learned potential PET-MAD (154 atoms): 692 s on 16 vCPUs (AMD EPYC).", "rev-vdW-DF2 search for a saddle and its ends in our DFT code, with the learned potential PET-MAD choosing the steps (154 atoms): 2,196 s on 16 vCPUs (AMD EPYC).", "rev-vdW-DF2 single point on a slab in our DFT code, with a search for lower electronic states, 3 runs (142 to 154 atoms): 87 to 1,613 s each on 16 vCPUs (AMD EPYC, Intel Xeon).", "r²SCAN+rVV10 single point on a slab in our DFT code, with a search for lower electronic states, 2 runs (142 to 154 atoms): 435 to 516 s each on 16 vCPUs (AMD EPYC).", "optB88-vdW single point on a slab in our DFT code, with a search for lower electronic states, 2 runs (142 to 154 atoms): 153 to 194 s each on 16 vCPUs (AMD EPYC, Intel Xeon).", "RPBE single point on a slab in our DFT code, with a search for lower electronic states, 2 runs (142 to 154 atoms): 136 to 143 s each on 16 vCPUs (AMD EPYC, Intel Xeon).", "rev-vdW-DF2 force constants of an adsorbate by finite differences in our DFT code, 2 runs (154 atoms): 1,194 to 2,396 s each on 16 vCPUs (AMD EPYC, Intel Xeon)."]}